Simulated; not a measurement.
{"formula": "Sr3Cu4Zn7", "space_group": "C2/m", "property": "optical response and colour of a metal", "method": {"name": "r²SCAN", "program": "dft", "known_error": "In our tests on 21 metals, its reflectance near 633 nm missed the measured one by 4 percentage points in the median, but by 19 to 28 in copper, TiN and AuAl₂, and in an earlier test by 38 in VN."}, "notes": ["The spectrum is that of independent particles, without local fields or spin–orbit coupling. The free electrons' damping isn't calculated, but taken as 0.1 eV. The transitions between bands are smeared by 0.1 eV, and their lifetimes, which would smooth peaks and dips, are left out.", "A reflectance is a flat surface's at normal incidence, and the colour is that of its mirror reflection in daylight. They and ε are means over polarisations. The film is free-standing and has that mean ε, and the sunlight is AM1.5G. The sphere is far smaller than the wavelength, and a value for a range is a mean over photon energy.", "r²SCAN puts the filled d bands of Cu too high, so any transitions from them begin too low, in a true metal by some tenths of an eV.", "The lowest plasmon is taken as the first energy at which ε₁ rises through zero with an ε₂ under 2, or under 5 if that zero is sharp. The strongest peak of energy loss can lie far higher. Over 8 eV ε₁ often grazes zero, so the plasmon can be many eV wide, and another zero could have counted. Its energy hasn't been tested against measurement."], "caution": "The crystal's structure or ground state is in some doubt; see the notes after the results.", "structure": {"cell": {"a": 15.881, "b": 4.279, "c": 10.346, "beta": 128.21}, "sites": [["Sr", "2a", 0, 0, 0], ["Sr", "4i", 0.3009, 0, 0.3055], ["Cu", "4i", 0.105, 0, 0.815], ["Cu", "4i", 0.3042, 0, 0.5973], ["Zn", "2c", 0, 0, 0.5], ["Zn", "4i", 0.1074, 0, 0.3883], ["Zn", "4i", 0.3064, 0, 1.0064], ["Zn", "4i", 0.4993, 0, 0.2641]], "relaxed_in": "r²SCAN", "starting_structure": "a calculated one from the Alexandria database"}, "values": {"unscreened_plasma_energy_of_free_electrons_eV": 4.94, "least_unscreened_plasma_energy_over_polarisations_eV": 3.84, "polarisation_of_plasmon_and_onset": "in the direction in which the crystal conducts best", "lowest_plasmon_eV": 10.5, "interband_onset_eV": null, "reflectance_percent": {"450 nm": 59, "550 nm": 62, "633 nm": 67, "650 nm": 68}, "permittivity_at_633_nm": {"ε1": -10, "ε2": 12}, "interband_ε2": {"0.5 eV": 72, "0.75 eV": 34, "1 eV": 28, "1.25 eV": 21, "1.5 eV": 15, "2 eV": 11, "3 eV": 5.4, "5 eV": 3.9}, "plasmonic_quality_−ε1/ε2_at_633_nm": 0.83, "colour_CIELAB": {"L*": 83, "a*": 0, "b*": 4, "C*": 4}, "sunlight_absorbed_by_an_opaque_piece_percent": 31, "daylight_through_a_10_nm_film_percent": 35, "width_of_hyperbolic_range_eV": 0.0, "absorption_of_a_small_sphere_in_water_um2_per_um3": {"400 to 700 nm": 29, "700 to 1350 nm": 4.8}, "mean_interband_ε2_from_800_to_2500_nm": 30}, "ground_state": {"method": "r²SCAN", "program": "dft", "energy_above_hull_meV_per_atom": 49, "magnetic_order": "none"}, "notes_on_the_results": {"notes": ["The free electrons' plasma energy is 4.94 eV (5.5 nearly perpendicular to the bc plane, 5.3 along b and 3.8 at 5° from c). The plasmon is given for light polarised in the direction in which the crystal conducts best. With the transitions between bands, the lowest plasmon lies at 10.50 eV, where that polarisation's ε₁ rises through zero and ε₂, with the free electrons' part, is 0.75.", "Up to 8 eV, the mean ε₂ of the transitions between bands has a local peak of 7.1 at 3.4 eV. For light polarised in the direction in which the crystal conducts best, the ε₂ of the transitions between bands is already over 1 at 0.3 eV, the lowest energy that is looked at, so no onset is given. A clear window, in which it stays under 1 just above the plasmon, is looked for only where the plasmon lies under 5 eV.", "At 633 nm, by axis, ε is −13 + 17i along b, −11 + 8.9i nearly perpendicular to the bc plane and −6.7 + 11i at 8° from c. Depending on the polarisation, the reflectance runs from 60 to 71%, a contrast of 11 points.", "Between 0.5 and 5 eV, a small sphere of it in water absorbs with its most prominent peak at 3.04 eV, where its cross-section for each volume is 58 μm² per μm³ and ε is −3.6 + 5.3i for the polarisation that absorbs most. By 5 eV that cross-section has risen further, to 123. The sphere's plasmon needs ε₁ near −3.5 and a small ε₂.", "From 4.28 eV to 4.40 eV, ε₁ is negative for one polarisation and positive for another. But to count as hyperbolic it has to be larger in size than ε₂ in both, and no such range is 0.05 eV wide. Within that stretch it comes nearest at 4.36 eV, where ε is −3.4 + 4.2i perpendicular to the bc plane and 0.10 + 5.5i along c.", "The remaining notes are on the crystal's structure and ground state.", "The crystal's relaxation moved far from the starting structure."]}, "run_times": {"this_property": ["r²SCAN single point with independent-particle optics (14 atoms, 240 k-points, 120-point k-mesh for the optics, 192 bands, k·p interpolation between the k-points): 1.9 min on 16 vCPUs (Intel Xeon)."]}}